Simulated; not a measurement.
{"formula": "Ca3Mn2Si4O14", "space_group": "C2/c", "property": "magnetic ordering temperature, exchange couplings and magnons", "method": {"name": "r²SCAN+U (U = 1.7 eV on Mn) fit to collinear orders' energies, with a classical Monte Carlo", "program": "The DFT code and UppASD 6.0.2", "known_error": "On oxides and fluorides with a U it was mostly too low, and came within a quarter of the measured ordering temperature for 7 of 9 in our first test but only 1 of 11 in a second, where it gave 0.1 to 2 times the measured one, and it was far too high for a ferromagnetic iodide."}, "notes": ["These values belong to the calculated collinear order, which may well not be the real one, and another order would have others.", "The couplings are from the energies of collinear orders, with the relaxed crystal held. 12 runs were made, in cells of up to 92 atoms. The k-meshes have 12 to 24 points.", "The Curie–Weiss temperature is much rougher than an ordering temperature, and can have the wrong sign where couplings compete.", "A coupling's neighbours are the number of such pairs that an atom of its first site has, on average.", "With the same couplings, quantum spins S would have mean-field and Curie–Weiss temperatures (S + 1)/S times as large as these classical ones.", "With a U the couplings and magnons may still be too strong. Classical spins order too low, which can hide that in the temperature.", "An element's sites are numbered as they come in the structure.", "The remaining notes are on the crystal's structure and ground state.", "The measured crystal that matches it was made under high pressure, and may be only metastable at normal pressure.", "In our tests on oxides, the gap in r²SCAN with a U missed measured ones by 0.5 eV on average, and was about as often too wide as too narrow.", "r²SCAN+U can choose the wrong magnetic order, or give one to a crystal that really has none."], "caution": "Some of these results are doubtful; see the notes after them.", "structure": {"cell": {"a": 16.909, "b": 7.645, "c": 10.04, "beta": 123.01}, "sites": [["Ca", "4e", 0, 0.342, 0.25], ["Ca", "8f", 0.1971, 0.0331, 0.459], ["Mn", "4a", 0, 0, 0], ["Mn", "4e", 0, 0.7859, 0.25], ["Si", "8f", 0.1265, 0.3414, 0.6452], ["Si", "8f", 0.1774, 0.2878, 0.1577], ["O", "8f", 0.0519, 0.4045, 0.6873], ["O", "8f", 0.0659, 0.0385, 0.7177], ["O", "8f", 0.0873, 0.2088, 0.4974], ["O", "8f", 0.1028, 0.1608, 0.0175], ["O", "8f", 0.1666, 0.4903, 0.0924], ["O", "8f", 0.1821, 0.289, 0.321], ["O", "8f", 0.2207, 0.2739, 0.8156]], "relaxed_in": "r²SCAN+U (U = 1.7 eV on Mn)", "starting_structure": "a measured one from the Crystallography Open Database"}, "values": {"curie_temperature_K": null, "mean_field_temperature_K": 119, "curie_weiss_temperature_K": 118, "model_keeps_the_order": null, "magnon_bandwidth_meV": null, "mean_spins_with_what_they_induce_μB": {"Mn1": 4.0, "Mn2": 4.0}, "chief_couplings": [{"pair": "Mn1–Mn2", "distance_Å": 3.0, "neighbours": 2, "J_meV": 15.6}, {"pair": "Mn1–Mn1", "distance_Å": 5.02, "neighbours": 2, "J_meV": -0.21}, {"pair": "Mn2–Mn2", "distance_Å": 5.99, "neighbours": 2, "J_meV": -0.44}, {"pair": "Mn2–Mn2", "distance_Å": 6.66, "neighbours": 2, "J_meV": -0.02}]}, "ground_state": {"method": "r²SCAN+U", "program": "dft", "energy_above_hull_meV_per_atom": 7, "magnetic_order": "ferromagnetic", "kind_of_order_is_decided_in_this_method": false}, "notes_on_the_results": {"notes": ["They are fitted to E = −Σ J e·e over pairs of unit vectors, so a positive J favours parallel spins. There are 6 couplings, out to 7.1 Å, which take in those of longer bonds. Of the couplings, 2 are too small to tell from none, and taken as none. The fit misses the energies by 0.01 meV per spin, where those energies span 31 meV per spin.", "All of one atom's couplings add up to: Mn1 +30.8, Mn2 +30.3 meV.", "Cooled in UppASD, the model ends in a spiral or canted state, 0.02 meV per spin below this order. That gain is 0.1% of the cooled state's energy. In that state the Mn2–Mn2 pairs at 6.66 Å that are parallel in this order have a mean cosine of −1.00. The gain is under twice what the fit misses its own energies by, so it doesn't show which state is really lower.", "In a classical Monte Carlo (UppASD) the cooled state orders at 5.9 K, against 119 K in mean field. Since that state isn't the collinear order that was calculated, only the mean-field figure, which is nearly the same for both, is given as a value. Its couplings of over a twentieth of the strongest join the spins only into chains. The Monte Carlo's figure then rests on what little holds the order together, and on the shape of the sample that was simulated, so it isn't given as a value. Whether and where the real crystal orders would also depend on quantum fluctuations and on the anisotropy, which is left out.", "The remaining notes are on the crystal's structure and ground state.", "The magnetic order is undecided, since the lowest states are too close to rank with confidence."]}, "run_times": {"this_property": ["r²SCAN+U single point, 12 runs (spin-polarised): from 15 s (46 atoms, 24 k-points) to 57 s (92 atoms, 12 k-points) on 16 vCPUs (AMD EPYC), summing to 6.7 min.", "UppASD, classical Heisenberg Monte Carlo temperature scan with the model's ground state and spin waves (4 spins and 10 couplings per cell, supercells of some thousands of spins): 2.1 min on 16 vCPUs (Intel Xeon).", "Together these used 2.4 vCPU-hours."]}}